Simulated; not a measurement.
{"formula": "LiZnN", "space_group": "F-43m", "property": "Seebeck coefficient against doping and temperature", "of": {"carriers": "electrons"}, "method": {"name": "Boltzmann equation at a constant relaxation time, on r²SCAN's bands with spin–orbit coupling", "program": "The DFT code and BoltzTraP2 26.3.1", "known_error": "In our only tests with gaps over 1 eV in r²SCAN, on three oxides and TiCoSb, whose gaps reach 2.2 eV, it fell short of all 14 measured coefficients, typically by a third."}, "notes": ["BoltzTraP2 interpolated the bands from 139 k-points that symmetry leaves distinct, and misses further points near the edges by about 1 meV.", "Each mass is that of one parabolic band with as many electrons and the same conductivity or Seebeck coefficient.", "While one sign of carrier conducts, the coefficient depends on how the relaxation time changes with energy, and not on its length. The second set of values has scattering in proportion to the density of states, which in doped crystals missed measurements by more, nearly always falling short, and sometimes had the wrong sign.", "The highest power factor is sought among the dopings of 10¹⁷ to 10²¹ per cm³ that give the coefficient the carriers' own sign, and leave the Fermi level within 0.5 eV of the gap.", "Doping only moves the Fermi level in the static crystal's bands, which is crude at 10²¹ per cm³. Phonon drag and polarons are left out, and whether the crystal can be so doped or so heated isn't calculated."], "caution": "Some of these results are doubtful; see the notes after them.", "values": {"net_doping_per_cm3": [1e+18, 1e+19, 1e+20, 1e+21], "seebeck_coefficient_microvolt_per_K": {"300 K": [-250, -93, -27, null], "600 K": [-343, -163, -54, null], "900 K": [-399, -214, -80, null]}, "seebeck_coefficient_with_scattering_by_density_of_states_microvolt_per_K": {"300 K": [-197, -54, -7, null], "600 K": [-282, -108, -15, null], "900 K": [-335, -150, -28, null]}, "conductivity_over_relaxation_time_1e18_per_ohm_m_s": {"300 K": [0.18, 1.6, 11, null], "600 K": [0.16, 1.5, 11, null], "900 K": [0.15, 1.4, 10, null]}, "undoped_seebeck_coefficient_microvolt_per_K": {"600 K": -569, "900 K": -349}, "undoped_seebeck_coefficient_with_scattering_by_density_of_states_microvolt_per_K": {"600 K": -841, "900 K": -548}, "undoped_conductivity_over_relaxation_time_1e18_per_ohm_m_s": {"600 K": 0.00026, "900 K": 0.014}, "undoped_carriers_of_each_sign_per_cm3": {"600 K": 1400000000000000.0, "900 K": 8e+16}, "fermi_level_above_the_conduction_band_bottom_eV": {"300 K": [0.0, 0.1, 0.4, null], "600 K": [-0.07, 0.08, 0.39, null], "900 K": [-0.17, 0.04, 0.37, null]}, "conductivity_mass_in_electron_masses": {"300 K": [0.16, 0.17, 0.26, null], "600 K": [0.18, 0.19, 0.26, null], "900 K": [0.19, 0.2, 0.27, null]}, "seebeck_mass_in_electron_masses": {"300 K": [0.15, 0.15, 0.19, null], "600 K": [0.15, 0.16, 0.2, null], "900 K": [0.16, 0.17, 0.2, null]}, "highest_power_factor_over_relaxation_time_1e10_W_per_m_K2_s": {"300 K": 1.5, "600 K": 4.1, "900 K": 7.4}, "doping_at_that_power_factor_per_cm3": {"300 K": 5e+18, "600 K": 2e+19, "900 K": 3e+19}, "seebeck_coefficient_at_that_power_factor_microvolt_per_K": {"300 K": -134, "600 K": -133, "900 K": -132}, "gap_of_these_bands_eV": 1.04}, "structure": {"cell": {"a": 4.863}, "sites": [["Li", "4a", 0, 0, 0], ["Zn", "4b", 0.5, 0.5, 0.5], ["N", "4c", 0.25, 0.25, 0.25]], "relaxed_in": "r²SCAN", "starting_structure": "a measured one from the Crystallography Open Database"}, "ground_state": {"method": "r²SCAN", "program": "dft", "energy_above_hull_meV_per_atom": 0, "magnetic_order": "none"}, "notes_on_the_results": {"notes": ["The bands have a gap of 1.04 eV, against a gap of 1.05 eV without spin–orbit coupling.", "Within 0.3 eV of their bottom, the conduction bands have minima at Γ (one valley).", "The undoped values hang on the gap, and the coefficient above all on the assumption that electrons and holes have the same relaxation time. At 600 and 900 K they hold only for a perfect crystal, since a real one's defects can outnumber so few carriers. At 600 K the coefficient can be tens of μV/K off, since the sums count no state over 18 kT from the Fermi level. At 300 K the gap is too wide for the sums to give them.", "A null Seebeck coefficient at one doping is where the Fermi level would lie over 0.5 eV beyond the gap, which wasn't calculated.", "The remaining notes are on the crystal's structure and ground state.", "Learned potentials relaxed some other structures of this formula and put them higher, and DFT didn't calculate them, so one may still be lower.", "At its size, the gap in r²SCAN is typically 20 to 40% too narrow, by our tests, and can be under half the real one."]}, "run_times": {"this_property": ["r²SCAN+SOC single point with band energies, 4 runs (3 atoms, 7×7×7 k-mesh): from 6 s (bands at 47 k-points) to 7 s (bands at 54 k-points) on 4 vCPUs (AMD EPYC), summing to 26 s.", "BoltzTraP2, band interpolation and Boltzmann transport (3 atoms, 8 bands, 139 irreducible k-points): 28 s on 4 vCPUs (AMD EPYC).", "BoltzTraP2, band interpolation and search for valleys (3 atoms, 8 bands, 139 irreducible k-points): 44 s on 4 vCPUs (AMD EPYC).", "Together these used 6.5 vCPU-minutes."]}}